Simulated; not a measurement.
{"formula": "KYbSiS4", "space_group": "P2_1", "property": "relaxed structure and ground state", "method": {"name": "revPBE", "program": "dft", "in_general": "The crystal is relaxed with density functional theory in a plane-wave PAW code, using revPBE, a GGA functional, with spin. DFT starts from a learned potential's guess (PET-MAD or PET-OMat) where that lies near the starting structure, and from the starting structure too where the guess goes far. A few collinear magnetic orders are tried wherever a moment survives, and the relaxation keeps the starting symmetry unless such an order lowers it. All this is at 0 K, for perfectly ordered crystals, without zero-point energy, spin–orbit coupling, a Hubbard U or long-range dispersion forces.", "caveats": ["The ground state's runs didn't search the filling of the open d or f shell, so a state of lower energy, perhaps with a gap, may have been missed."]}, "notes": ["Yb's 4f electrons are in the valence. Functionals often place such levels poorly, and we haven't tested revPBE on them."], "structure": {"cell": {"a": 6.575, "b": 6.778, "c": 8.892, "beta": 106.59}, "sites": [["K", "2a", 0.2292, 0, 0.4319], ["Yb", "2a", 0.2668, 0.9653, 0.948], ["Si", "2a", 0.2751, 0.5169, 0.1695], ["S", "2a", 0.0746, 0.5789, 0.9388], ["S", "2a", 0.0776, 0.5161, 0.3216], ["S", "2a", 0.4859, 0.2418, 0.7836], ["S", "2a", 0.4615, 0.2526, 0.1894]], "relaxed_in": "revPBE", "starting_structure": "a measured one from the Crystallography Open Database", "before_relaxation": {"space_group": "P2_1", "cell": {"a": 6.316, "b": 6.557, "c": 8.571, "beta": 108.09}, "sites": [["K", "2a", 0.2301, 0, 0.4358], ["Yb", "2a", 0.2693, 0.9786, 0.9505], ["Si", "2a", 0.2821, 0.5157, 0.174], ["S", "2a", 0.0746, 0.5715, 0.931], ["S", "2a", 0.0833, 0.5148, 0.3298], ["S", "2a", 0.4751, 0.2507, 0.7815], ["S", "2a", 0.4825, 0.2515, 0.2002]]}}, "values": {"volume_Å3_per_atom": 27.13, "density_g_per_cm3": 3.22, "formation_energy_eV_per_atom": -1.21, "band_gap_eV": 0.06, "least_direct_gap_eV": 0.06, "magnetic_order": "antiferromagnetic", "net_spin_moment_μB_per_formula_unit": 0.0, "largest_atomic_spin_moment_μB": 0.55}, "measured": ["Measured at 298 K: a = 6.316 Å, b = 6.557 Å, c = 8.571 Å and β = 108.09° (Zeitschrift für Kristallographie - New Crystal Structures 220, 293, 2005; COD 8102900). The relaxed volume is 12.6% larger. In the measured cell, the relaxed fractional coordinates put every atom within 0.14 Å of its measured place."], "notes_on_the_results": {"notes": ["Relaxed KYbSiS₄: space group P2_1, 14 atoms in the primitive cell, 27.13 Å³ per atom, 3.22 g/cm³", "Neighbours: K has 8 S at 3.37 to 3.79 Å [1 more S at 4.46 Å]. Yb has 7 S at 2.81 to 2.99 Å. Si has 4 S (1 at 2.13, 2 at 2.14 and 1 at 2.15 Å) [SiS₄ tetrahedron, angles 102 to 115°]. S1 has 1 Si at 2.14 Å, 2 Yb at 2.82 and 2.90 Å and 1 K at 3.37 Å. S2 has 1 Si at 2.13 Å, 1 Yb at 2.81 Å and 3 K (1 at 3.38, 1 at 3.49 and 1 at 3.69 Å). S3 and S4 have 1 Si at 2.14 to 2.15 Å, 2 Yb at 2.83 to 2.99 Å and 2 K at 3.43 to 3.79 Å. The shortest Yb–Si distance is 3.43 Å.", "DFT ends in this structure both from the starting structure and from a learned potential's guess.", "Formation energy: −1.210 eV per atom, from bcc K (space group Im-3m), fcc Yb (space group Fm-3m), Si (space group Fd-3m) and orthorhombic S₈ (space group Fddd).", "Magnetism: undecided, since the lowest states are too close to rank with confidence. One has a net moment of 1.0 μB per formula unit, and the results here are for another, which is antiferromagnetic, with no net moment. Spins are opposed in half of the Yb–Yb pairs at 4.49 Å and in half at 5.15 Å. The spins form (011) layers 2.1 to 3.2 Å apart, two up and two down. The moments within atomic spheres, whose radii are about 0.4 of each atom's shortest bond and so grow with it, are Yb ±0.55; S1 ±0.06 and ±0.02; S2 ±0.04; S3 ±0.04 and 0.00; S4 ±0.05 and ±0.02 μB.", "This is the lowest state found from 11 collinear starts. On the structure relaxed from parallel spins, rougher runs with fewer k-points give the states these energies in meV per Yb, by the share of Yb–Yb pairs that are opposed: this order (half at 4.49 Å, half at 5.15 Å, none at 6.57 Å and half at 8.44 Å), −1.5; none at 4.49 Å, none at 5.15 Å, none at 6.57 Å and all at 8.44 Å, 0.0; parallel, 0; none at 4.49 Å, all at 5.15 Å, all at 6.57 Å and none at 8.44 Å, +0.1; all at 4.49 Å, all at 5.15 Å, none at 6.57 Å and none at 8.44 Å, +0.6. With the full k-points, and relaxed only where that promised a gain, this state lies 1.6 meV per Yb below parallel spins. This order promised next to none, so its structure is the one to which the parallel start relaxed. The list leaves out further states, from +0.2 up.", "Band gap (revPBE): 0.06 eV, direct. That is in the zone of the magnetic cell, which is twice as large as the crystal's primitive cell and folds its bands."]}, "run_times": {"this_calculation": ["revPBE single point, 3 runs (14 atoms): from 18 s (90 k-points, light settings) to 49 s (36 k-points, spin-polarised) on 4 vCPUs (AMD EPYC), summing to 1.7 min.", "revPBE single point, 16 runs (spin-polarised): from 18 s (14 atoms, 90 k-points, light settings) to 5.7 min (28 atoms, 120 k-points) on 16 vCPUs, summing to 17 min.", "revPBE relaxation, 3 runs (14 atoms, spin-polarised): from 1.8 min (120 k-points, 2 steps) to 5.1 min (120 k-points, 17 steps) on 16 vCPUs, summing to 9.6 min.", "revPBE single point with band energies, 2 runs (28 atoms, 120 k-points, spin-polarised): 2.8 min (bands at 37 k-points) and 5.1 min (bands at 150 k-points) on 16 vCPUs (AMD EPYC).", "Together these used 9.3 vCPU-hours."]}}